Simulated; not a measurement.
{"material": "amorphous SiO₂/largely crystalline HfO₂ with an oxide layer of 50% Ba and 50% W", "family": "dipole layers between amorphous silica and largely crystalline hafnia", "design": {"dopant": "Ba", "codopant": "W", "share": 50}, "added_cations_1e14_per_cm2": {"Ba": 3.63, "W": 3.63}, "method": "Learned potentials made this structure. NEP89 quenched the two films, and PET-MAD relaxed them, and then, with every mass set to 25 u, melted the middle of the stack at 5000 K, held it at 3200 K for 4.5 ps, cooled it to 1400 K in 9 ps and then to 100 K, and relaxed it. r²SCAN at 500 eV (PAW, Γ point, dipole correction) then relaxed it for up to 12 steps, towards 0.12 eV/Å. Atoms tagged 0 stayed where the potentials put them, and those tagged 2 moved as one body. The undoped stacks' and crystalline oxides' values were calculated beforehand in the DFT code, with the same PAW files. A threshold shift is the vacuum step of a blank, which is the same stack with a layer of HfO₂, less this stack's.", "check_against_measurements": "This method missed its check: for six elements, differences between mean shifts were 0.32 V off, where 0.25 was allowed and predicting no change gives 0.44. That supports a large change's direction, and not its size. The other quantities are unchecked. No measured shift was compared for Ba. No measured shift was compared for W.", "limits": "There is no silicon channel, gate metal or fixed charge, and the layer was put at the interface by hand. The potentials have no explicit long-range electrostatics. PET-MAD's energies favour large dipoles more than r²SCAN's do, so it probably exaggerates differences between layers. The slab's free faces can set its gap. The melt's height is fixed by an assumed volume for each oxide, which the added thickness mostly repeats.", "note": "This is one small glass. Its step scatters from glass to glass by 0.6 to 1.2 V, depending on the layer, so only the mean of many is a prediction. A state's shares are as the DFT code divides it among the atoms, and another division would give other shares.", "zero_of_the_shifts": "The blank only adds HfO₂ to HfO₂, which should shift nothing, yet its vacuum step lies 0.26 ± 0.05 V from that of the stack with no layer, for an unknown cause. So the zero of these shifts is unsure by about that much, and those from the blank were mostly more negative than the measured ones.", "threshold_shift_of_all_cells_V": {"mean": -0.804, "standard_error": 0.086, "cells": 128, "mean_from_the_stack_with_no_layer": -0.54}, "r2SCAN": {"vacuum_step_hafnia_less_silica_eV": -0.736, "slab_gap_eV": 3.19, "highest_filled_state_shares": {"Si": 0.01, "O": 0.93, "Hf": 0.05, "Ba": 0.01, "W": 0.0}, "lowest_empty_state_shares": {"Si": 0.0, "O": 0.4, "Hf": 0.06, "Ba": 0.01, "W": 0.53}, "threshold_shift_V": -1.13, "largest_force_left_eV_per_angstrom": 0.08, "dopants": {"Ba": {"effective_coordination_number": 6.08, "oxygen_bond_angstrom": 2.767, "share_of_its_oxygens_on_Si": 0.48, "share_of_its_oxygens_on_Hf": 0.39}, "W": {"effective_coordination_number": 4.35, "oxygen_bond_angstrom": 1.813, "share_of_its_oxygens_on_Si": 0.0, "share_of_its_oxygens_on_Hf": 0.59}}, "Si_O_Si_bridges": 45, "oxygens_on_one_Si": 6, "O_O_bonds": 0}, "structure_from_the_learned_potentials": {"cell_angstrom": [10.5, 10.5, 30.0], "elements": "Si O O O O Si O Si O O O O O O O O Si O O O O Si Si O Si Si Si Si O O O O O O O O O Si O O O Si Si O O O Si O Si Si Si Si O O Si O O O O O O O Si Si O O Si Si O Si O O O O O O O Hf O O O O O O Hf Hf Hf Hf Hf Hf Hf O O Hf Hf Hf Hf Hf Hf Hf Hf Hf Hf O O O O O Hf O O O Hf O O Hf O O O O O O O O O O O O O Hf O O Hf O O O O O Hf O O O O O Ba O O O W O O O O O O Ba O Ba Ba O O W O O O O W W", "tags": "000001100110010111111111100010001000000110111110011101001001010011111110221112121112121112222121111112212212211121221112221222122211222211122112111111111111111111111111", "positions_angstrom": [[9.438, 1.567, 7.302], [3.667, 6.087, 7.462], [10.252, 8.343, 5.682], [7.912, 2.169, 7.455], [0.241, 3.894, 8.583], [0.412, 9.097, 11.757], [9.126, 3.056, 16.072], [0.986, 3.529, 7.21], [6.335, 0.138, 7.216], [4.0, 7.564, 13.258], [4.25, 1.547, 11.327], [3.45, 8.221, 8.985], [4.907, 9.695, 5.325], [1.392, 2.21, 10.497], [9.073, 8.654, 8.181], [3.746, 5.996, 11.329], [4.67, 6.15, 12.666], [4.501, 2.114, 14.135], [10.24, 4.929, 11.046], [4.107, 10.135, 13.033], [2.11, 8.835, 11.781], [6.084, 7.436, 10.67], [7.088, 2.841, 12.643], [1.777, 5.513, 9.709], [0.145, 5.211, 9.521], [6.342, 1.71, 7.572], [2.511, 9.424, 8.395], [1.383, 8.343, 5.885], [10.274, 8.118, 10.567], [2.467, 2.821, 7.332], [5.47, 8.047, 7.265], [5.261, 2.635, 6.756], [7.227, 1.295, 13.008], [9.355, 0.16, 6.521], [1.267, 4.969, 6.536], [10.402, 2.577, 6.446], [9.43, 6.233, 8.922], [3.481, 10.419, 5.736], [10.253, 1.352, 8.696], [1.861, 10.378, 9.459], [5.504, 6.62, 9.4], [2.72, 5.62, 6.215], [3.924, 1.255, 12.91], [0.222, 2.91, 12.794], [5.832, 1.966, 9.142], [5.016, 8.637, 11.141], [2.936, 4.804, 10.622], [7.583, 8.795, 5.936], [6.082, 9.27, 6.401], [5.042, 2.641, 10.4], [3.692, 8.797, 12.198], [9.087, 7.735, 9.519], [2.229, 6.995, 5.451], [10.21, 9.05, 13.16], [9.071, 9.065, 6.592], [2.196, 9.582, 5.166], [2.282, 1.486, 12.978], [1.453, 8.596, 7.491], [3.56, 4.339, 5.548], [6.148, 6.536, 12.038], [3.37, 10.364, 7.377], [7.616, 7.888, 10.299], [4.518, 7.212, 8.274], [3.714, 2.834, 6.235], [1.563, 7.59, 16.458], [9.729, 5.085, 13.651], [1.607, 2.607, 12.04], [9.73, 4.17, 12.36], [2.362, 4.032, 11.96], [0.692, 0.886, 9.905], [3.955, 3.77, 9.875], [3.457, 1.497, 5.306], [0.247, 9.776, 22.807], [3.751, 2.002, 23.015], [7.145, 8.907, 18.922], [5.084, 5.828, 21.029], [4.056, 4.99, 16.342], [7.25, 0.53, 24.396], [9.238, 3.214, 21.153], [7.246, 9.776, 22.809], [7.731, 6.995, 14.558], [5.276, 0.162, 18.208], [4.036, 7.127, 18.687], [5.498, 6.937, 24.827], [6.856, 4.864, 20.544], [3.749, 0.529, 24.395], [5.722, 2.205, 18.851], [6.816, 9.853, 20.663], [8.514, 7.437, 19.353], [1.998, 8.368, 23.292], [8.999, 3.121, 23.311], [8.997, 4.495, 24.781], [2.0, 1.68, 24.831], [5.302, 3.748, 15.322], [5.499, 8.367, 23.291], [0.465, 9.344, 20.623], [5.314, 5.942, 17.625], [3.425, 1.189, 21.025], [8.222, 5.306, 15.065], [3.764, 4.218, 20.551], [3.797, 7.329, 20.575], [7.248, 5.787, 24.406], [3.748, 5.787, 24.406], [1.888, 0.218, 20.601], [8.998, 6.936, 24.827], [5.497, 9.741, 24.758], [7.532, 10.086, 16.16], [1.996, 4.495, 24.78], [5.5, 3.119, 23.312], [7.513, 3.356, 19.263], [5.505, 3.252, 21.218], [6.66, 4.914, 16.329], [0.248, 5.786, 24.405], [0.466, 10.156, 16.02], [3.746, 4.527, 22.826], [0.249, 0.53, 24.395], [7.485, 0.985, 19.468], [1.375, 3.46, 16.412], [10.001, 2.212, 18.316], [0.247, 4.528, 22.825], [5.498, 4.495, 24.78], [7.249, 4.529, 22.825], [9.778, 0.631, 20.493], [0.249, 2.005, 23.016], [9.001, 9.74, 24.76], [1.997, 6.936, 24.825], [3.723, 2.274, 19.327], [3.749, 7.25, 23.01], [0.247, 7.25, 23.008], [8.999, 8.366, 23.292], [8.7, 5.844, 20.777], [5.432, 8.471, 21.172], [2.0, 3.119, 23.312], [8.999, 1.679, 24.833], [7.248, 7.25, 23.009], [7.25, 2.005, 23.017], [4.872, 9.811, 15.777], [6.016, 7.695, 16.82], [0.246, 5.472, 20.651], [5.501, 1.679, 24.834], [2.0, 9.742, 24.76], [5.338, 0.676, 20.76], [8.788, 8.729, 21.009], [3.744, 9.775, 22.807], [2.025, 5.696, 14.821], [6.996, 3.793, 14.006], [2.343, 5.684, 20.598], [9.323, 8.03, 17.508], [0.425, 8.755, 17.097], [2.296, 2.975, 21.272], [0.084, 7.306, 19.854], [5.373, 2.45, 16.89], [2.088, 8.284, 21.243], [5.145, 4.344, 18.966], [4.523, 5.03, 13.751], [6.858, 9.067, 13.67], [7.002, 6.171, 18.956], [3.14, 1.018, 16.721], [9.553, 0.933, 14.26], [1.063, 9.476, 18.595], [5.993, 3.321, 11.513], [6.105, 9.495, 17.021], [0.1, 4.582, 18.906], [9.88, 5.48, 16.433], [8.425, 3.395, 11.904], [0.036, 0.118, 11.161], [8.982, 2.056, 19.778], [10.321, 3.857, 17.132]]}, "structure_after_r2SCAN": {"cell_angstrom": [10.5, 10.5, 30.0], "elements": "Si O O O O Si O Si O O O O O O O O Si O O O O Si Si O Si Si Si Si O O O O O O O O O Si O O O Si Si O O O Si O Si Si Si Si O O Si O O O O O O O Si Si O O Si Si O Si O O O O O O O Hf O O O O O O Hf Hf Hf Hf Hf Hf Hf O O Hf Hf Hf Hf Hf Hf Hf Hf Hf Hf O O O O O Hf O O O Hf O O Hf O O O O O O O O O O O O O Hf O O Hf O O O O O Hf O O O O O Ba O O O W O O O O O O Ba O Ba Ba O O W O O O O W W", "tags": "000001100110010111111111100010001000000110111110011101001001010011111110221112121112121112222121111112212212211121221112221222122211222211122112111111111111111111111111", "positions_angstrom": [[9.438, 1.567, 7.302], [3.667, 6.087, 7.462], [10.252, 8.343, 5.682], [7.912, 2.169, 7.455], [0.241, 3.894, 8.583], [0.436, 9.06, 11.733], [9.038, 2.966, 15.952], [0.986, 3.529, 7.21], [6.335, 0.138, 7.216], [4.012, 7.548, 13.214], [4.22, 1.524, 11.268], [3.45, 8.221, 8.985], [4.907, 9.695, 5.325], [1.353, 2.208, 10.498], [9.073, 8.654, 8.181], [3.733, 5.982, 11.297], [4.662, 6.125, 12.632], [4.479, 2.084, 14.057], [10.186, 4.863, 11.016], [4.081, 10.107, 12.97], [2.124, 8.791, 11.702], [6.099, 7.41, 10.65], [7.044, 2.776, 12.6], [1.75, 5.515, 9.721], [0.127, 5.204, 9.519], [6.342, 1.71, 7.572], [2.511, 9.424, 8.395], [1.383, 8.343, 5.885], [10.288, 8.098, 10.539], [2.467, 2.821, 7.332], [5.47, 8.047, 7.265], [5.261, 2.635, 6.756], [7.114, 1.225, 12.958], [9.355, 0.16, 6.521], [1.267, 4.969, 6.536], [10.402, 2.577, 6.446], [9.43, 6.233, 8.922], [3.481, 10.419, 5.736], [10.253, 1.352, 8.696], [1.864, 10.391, 9.446], [5.511, 6.601, 9.377], [2.72, 5.62, 6.215], [3.898, 1.219, 12.847], [0.216, 2.899, 12.82], [5.819, 1.946, 9.128], [5.035, 8.614, 11.106], [2.916, 4.788, 10.609], [7.583, 8.795, 5.936], [6.082, 9.27, 6.401], [5.013, 2.63, 10.367], [3.694, 8.763, 12.14], [9.09, 7.729, 9.512], [2.229, 6.995, 5.451], [10.276, 8.99, 13.149], [9.071, 9.065, 6.592], [2.196, 9.582, 5.166], [2.262, 1.453, 12.937], [1.453, 8.596, 7.491], [3.56, 4.339, 5.548], [6.142, 6.49, 11.998], [3.37, 10.364, 7.377], [7.623, 7.87, 10.279], [4.518, 7.212, 8.274], [3.714, 2.834, 6.235], [1.494, 7.51, 16.307], [9.63, 5.061, 13.569], [1.582, 2.597, 12.037], [9.677, 4.097, 12.324], [2.35, 4.016, 11.949], [0.679, 0.873, 9.908], [3.926, 3.757, 9.844], [3.457, 1.497, 5.306], [0.156, 9.66, 22.683], [3.66, 1.886, 22.891], [7.068, 8.805, 18.815], [4.986, 5.716, 20.904], [3.986, 4.87, 16.27], [7.159, 0.414, 24.272], [9.167, 3.088, 21.034], [7.154, 9.659, 22.685], [7.684, 6.978, 14.504], [5.187, 0.054, 18.131], [3.931, 7.038, 18.578], [5.406, 6.82, 24.703], [6.77, 4.761, 20.44], [3.658, 0.412, 24.27], [5.654, 2.102, 18.772], [6.731, 9.75, 20.554], [8.436, 7.327, 19.243], [1.907, 8.251, 23.168], [8.907, 3.004, 23.187], [8.905, 4.378, 24.656], [1.908, 1.564, 24.707], [5.274, 3.676, 15.268], [5.407, 8.25, 23.167], [0.39, 9.228, 20.495], [5.232, 5.859, 17.55], [3.341, 1.077, 20.907], [8.169, 5.287, 15.004], [3.67, 4.109, 20.424], [3.705, 7.222, 20.463], [7.156, 5.67, 24.282], [3.656, 5.671, 24.281], [1.806, 0.108, 20.47], [8.906, 6.819, 24.702], [5.405, 9.625, 24.634], [7.507, 10.001, 16.115], [1.905, 4.378, 24.656], [5.408, 3.002, 23.188], [7.447, 3.257, 19.157], [5.417, 3.137, 21.092], [6.602, 4.872, 16.253], [0.156, 5.67, 24.28], [0.371, 10.084, 15.944], [3.655, 4.41, 22.702], [0.158, 0.414, 24.27], [7.402, 0.88, 19.345], [1.303, 3.326, 16.315], [9.916, 2.074, 18.174], [0.156, 4.412, 22.701], [5.406, 4.378, 24.656], [7.157, 4.412, 22.701], [9.692, 0.518, 20.367], [0.157, 1.889, 22.892], [8.91, 9.623, 24.635], [1.906, 6.82, 24.701], [3.639, 2.16, 19.204], [3.657, 7.134, 22.886], [0.156, 7.133, 22.884], [8.907, 8.249, 23.168], [8.621, 5.726, 20.67], [5.343, 8.368, 21.044], [1.909, 3.002, 23.187], [8.908, 1.562, 24.709], [7.156, 7.133, 22.884], [7.159, 1.888, 22.893], [4.862, 9.748, 15.682], [5.921, 7.616, 16.739], [0.157, 5.353, 20.539], [5.41, 1.563, 24.71], [1.908, 9.625, 24.636], [5.259, 0.574, 20.655], [8.699, 8.612, 20.893], [3.652, 9.659, 22.682], [1.96, 5.555, 14.764], [6.964, 3.747, 13.937], [2.252, 5.57, 20.473], [9.244, 7.924, 17.394], [0.344, 8.647, 16.976], [2.213, 2.858, 21.15], [-0.003, 7.18, 19.736], [5.329, 2.357, 16.806], [1.994, 8.165, 21.122], [5.074, 4.234, 18.858], [4.509, 5.002, 13.706], [6.708, 9.057, 13.663], [6.918, 6.07, 18.862], [3.078, 0.93, 16.687], [9.48, 0.839, 14.193], [1.013, 9.324, 18.48], [5.97, 3.308, 11.47], [6.067, 9.412, 16.96], [-0.009, 4.449, 18.795], [9.845, 5.38, 16.341], [8.424, 3.236, 11.868], [0.03, 0.082, 11.151], [8.904, 1.944, 19.65], [10.24, 3.734, 17.023]]}, "run_times": ["melt and quench of 2 cells with the learned potential PET-MAD, 64 runs (168 atoms): 2,217 to 6,016 s each on 4 vCPUs (AMD EPYC, Intel Xeon).", "r²SCAN relaxation, 128 runs (168 atoms): 144 to 1,282 s each on 16 vCPUs (AMD EPYC, Intel Xeon).", "HSE06 single point, 4 runs (168 atoms): 447 to 1,241 s each on 16 vCPUs (AMD EPYC, Intel Xeon)."]}